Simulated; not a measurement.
{"formula": "Ti5GeSb2", "space_group": "I4/mcm", "property": "Raman spectrum", "method": {"name": "harmonic modes at Γ, from force constants by perturbation theory in r²SCAN", "program": "The DFT code, with our own scripts for the modes and their symmetries", "known_error": "In our tests on 8 metals, half of 23 measured Raman lines were met within 2.1%, but three were 13 to 15% off."}, "notes": ["Only a few kinds of bond are examined in naming a mode's motion, so it may also stretch others.", "The lines' areas aren't calculated.", "The k-points can move a metal's low modes far: in our tests a denser mesh raised one by half in one metal, and made a large imaginary one real in another.", "The values leave out spin–orbit coupling."], "caution": "Some of these results are doubtful; see the notes after them.", "values": {"lines_allowed_by_symmetry": 15, "strongest_line_cm-1": null, "strongest_line_percent_of_area": null, "strongest_line_efficiency_1e-9_per_cm_per_sr": null, "total_efficiency_1e-9_per_cm_per_sr": null, "lines": [{"frequency_cm-1": 77, "symmetry": "Eg", "kinetic_energy_and_motion": "Sb 64%, Ti 31%"}, {"frequency_cm-1": 95, "symmetry": "B1g", "kinetic_energy_and_motion": "Sb 74%, Ti 26%"}, {"frequency_cm-1": 149, "symmetry": "A1g", "kinetic_energy_and_motion": "Sb 76%, Ti 24%"}, {"frequency_cm-1": 155, "symmetry": "Eg", "kinetic_energy_and_motion": "Ge 45%, Ti 34%, Sb 21%"}, {"frequency_cm-1": 165, "symmetry": "B2g", "kinetic_energy_and_motion": "Sb 85%"}, {"frequency_cm-1": 169, "symmetry": "Eg", "kinetic_energy_and_motion": "Ti 95%"}, {"frequency_cm-1": 209, "symmetry": "B2g", "kinetic_energy_and_motion": "Ti 98%; stretches Ti–Ge"}, {"frequency_cm-1": 214, "symmetry": "A1g", "kinetic_energy_and_motion": "Ti 98%; stretches Ti–Ge"}, {"frequency_cm-1": 215, "symmetry": "B1g", "kinetic_energy_and_motion": "Ti 97%; stretches Ti–Ge"}, {"frequency_cm-1": 235, "symmetry": "Eg", "kinetic_energy_and_motion": "Ti 58%, Ge 32%; stretches Ti–Ge"}, {"frequency_cm-1": 243, "symmetry": "Eg", "kinetic_energy_and_motion": "Ti 81%, Ge 18%"}, {"frequency_cm-1": 258, "symmetry": "B2g", "kinetic_energy_and_motion": "Ti 92%"}, {"frequency_cm-1": 280, "symmetry": "A1g", "kinetic_energy_and_motion": "Ti 78%, Sb 22%"}, {"frequency_cm-1": 291, "symmetry": "B1g", "kinetic_energy_and_motion": "Ti 77%, Sb 23%"}, {"frequency_cm-1": 340, "symmetry": "B2g", "kinetic_energy_and_motion": "Ti 95%"}], "optical_modes_by_where_symmetry_allows_them": {"Raman": "3A1g + 3B1g + 4B2g + 5Eg", "infrared": "3A2u + 7Eu", "neither Raman nor infrared": "A1u + 4A2g + 2B1u + B2u"}}, "structure": {"cell": {"a": 10.413, "c": 5.177}, "sites": [["Ti", "4b", 0, 0.5, 0.25], ["Ti", "16k", 0.0736, 0.214, 0], ["Ge", "4a", 0, 0, 0.25], ["Sb", "8h", 0.1639, 0.6639, 0]], "relaxed_in": "r²SCAN", "starting_structure": "a calculated one from the Materials Cloud three-dimensional crystals database, as copied in the data set Massive Atomic Diversity"}, "ground_state": {"method": "r²SCAN", "program": "dft", "energy_above_hull_meV_per_atom": 0, "magnetic_order": "none"}, "notes_on_the_results": {"notes": ["In r²SCAN the crystal has no gap, so any laser would be in resonance.", "A separate calculation of its harmonic spectrum, by frozen waves, found no imaginary mode at its own wavevectors."]}, "run_times": {"this_property": ["r²SCAN DFPT Γ-point phonons with their ground state (16 atoms, 320 k-points): 38 min on 16 vCPUs (AMD EPYC)."]}}